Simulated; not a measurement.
{"formula": "NbCuAl", "space_group": "I4mm", "property": "electric field gradients and quadrupole couplings", "method": {"name": "r²SCAN", "program": "dft", "known_error": "In our tests on 74 crystals, 83 quadrupole couplings of various elements lay typically 10% from the measured ones, and within 25% four times in five, though small ones can be far off."}, "notes": ["The gradients are for atoms at rest. Vzz is the tensor's principal value of largest size. A coupling is the size of eQVzz/h, for the isotope's tabulated quadrupole moment Q (Stone, IAEA, INDC(NDS)-0833, 2021)."], "caution": "Some of these results are doubtful; see the notes after them.", "values": {"sites": {"Nb": {"Vzz_1e21_V_per_m2": 4.59, "asymmetry": 0.0, "isotope": "93Nb", "quadrupole_coupling_size_MHz": 35.5, "highest_NQR_line_MHz": 5.92}, "Cu": {"Vzz_1e21_V_per_m2": -1.35, "asymmetry": 0.0, "Vzz_axis": "along c", "isotope": "63Cu", "quadrupole_coupling_size_MHz": 7.16, "highest_NQR_line_MHz": 3.58}, "Al": {"Vzz_1e21_V_per_m2": -1.22, "asymmetry": 0.0, "isotope": "27Al", "quadrupole_coupling_size_MHz": 4.31, "highest_NQR_line_MHz": 1.29}}}, "structure": {"cell": {"a": 2.882, "c": 10.606}, "sites": [["Nb", "2a", 0, 0, 0], ["Cu", "2a", 0, 0, 0.324], ["Al", "2a", 0, 0, 0.6866]], "relaxed_in": "r²SCAN", "starting_structure": "a calculated one from the Alexandria database"}, "ground_state": {"method": "r²SCAN", "program": "dft", "energy_above_hull_meV_per_atom": 106, "magnetic_order": "none"}, "notes_on_the_results": {"notes": ["By Löwdin's projections, Cu's d orbitals hold 9.68 electrons, and dxy + dx²−y² − (dxz + dyz)/2 − dz² is 0.00, with z along the axis of Vzz. These counts move charge from anions to cations, so they compare only between sites with like neighbours, and to about 0.03 electron. A positive imbalance makes Vzz more positive, but uneven p orbitals, which aren't counted, often outweigh it.", "At Nb and Al, a coarser mesh of k-points may change the gradient by up to a quarter, or by 0.04 × 10²¹ V/m² where it is small.", "The remaining notes are on the crystal's structure and ground state.", "The crystal lies 106 meV per atom above another structure of this formula, one from our own calculations in space group Cmcm."]}, "run_times": {"this_property": ["r²SCAN single point with electric field gradients (3 atoms, 24,696 k-points): 18 s on 16 vCPUs (Intel Xeon).", "r²SCAN single point with electric field gradients (3 atoms, 9,000 k-points): 49 s on 4 vCPUs (Intel Xeon).", "r²SCAN single point (3 atoms, 6,561 k-points): 44 s on 4 vCPUs (Intel Xeon).", "Together these used 11 vCPU-minutes."]}}